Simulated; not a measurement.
{"material": "R-3m Bi(0001) on Fm-3m HfC(100)", "family": "joints between two conductors", "design": {"substrate": "HfC", "film": "Bi", "fit": 1}, "method": "One abrupt interface between two stoichiometric slabs in vacuum, at 0 K, with the film strained to the substrate. Indices are on the axes of each space group's standard setting. Each crystal was relaxed beforehand in r²SCAN+rVV10 in VASP. The learned potential PET-MAD ranked its faces and endings, and with D3 chose the arrangement, and but for magnetic metals and some other magnets set the film's thinning and inner displacements and each slab's far face, which DFT holds as they are. r²SCAN+rVV10 in our DFT code (PAW, 480 eV, dipole correction) relaxed up to 6 Å on each side of the interface, and the same atoms of each slab alone, for up to three pairs of endings. The values are those of the pair with the highest work of separation less the cost of its two cuts, which is the potential's less what the bare slabs gain in DFT.", "check_against_measurements": {"summary": "The works were compared with published values for 30 pairs. The 6 pairs of solid elements, whose values rest on estimated surface energies, were 0.27 J/m² off (root mean square), but the 24 of a metal on a carbide, nitride or boride, mostly measured as liquid drops and then raised by 28% (the median by which the solid metals' calculated surface energies exceed their liquids' measured surface tensions), were 1.3 J/m² too high on average, and their differences hardly beat predicting none (1.15 against 1.26 J/m²). The work functions of 41 faces, nearly all of elements, were 0.31 eV off, and 0.11 eV too low on average. Works between other compounds, and the distance, are unchecked. About a fifth of the library was added after this comparison: most of its magnets, ordered alloys and semimetals, every crystal of over 24 atoms, and those with Pr, Nd or a noble gas.", "properties": {"work of separation": {"bar": "missed, with an error in a change of 1.18 J/m², against a bar of 0.45 and 1.44 for predicting no change", "least_change_taken_as_resolved": "1.45 J/m²"}, "contact potential": {"bar": "missed, with an error in a change of 0.41 eV, against a bar of 0.30 and 0.82 for predicting no change", "least_change_taken_as_resolved": "0.45 eV"}}}, "warnings": ["Nothing tests how far the two crystals would react in time, or whether this interface could be grown. Other faces, endings or oxygen contents can give very different values."], "caution": "Some of these results are doubtful; see the notes after them.", "substrate": {"formula": "HfC", "space_group": "Fm-3m", "lattice_lengths_A": [4.632, 4.632, 4.632], "face": "(100)", "cells_in_the_ending": 1, "outer_planes_before_relaxing": "HfC, HfC at 2.3 Å", "on_the_relaxed_bare_face": "each element's outermost atom lies at a depth of 0.0 Å for C and 0.1 Å for Hf", "bare_work_function_eV": 4.23}, "film": {"formula": "Bi", "space_group": "R-3m", "lattice_lengths_A": [4.524, 4.524, 12.052], "face": "(0001)", "cells_in_the_ending": 1, "outer_planes_before_relaxing": "Bi, Bi at 1.6 Å", "note": "The lattice lengths are the unstrained crystal's, and the bare levels the strained film's.", "bare_work_function_eV": 4.16}, "fit": "3 cells of Bi(0001) on 5 of HfC(100), with [1-210] along [001], in 53.6 Å² and 68 atoms; the film is strained by +2.4% and −1.5% in the plane and −0.4% along its normal", "values": {"work_of_separation_J_per_m2": 0.63, "shortest_distance_across_A": 2.54, "contact_potential_eV": -0.07}, "standard_errors": {}, "definitions": {"work_of_separation_J_per_m2": "The energy to part the interface into two relaxed slabs, with the film still strained.", "shortest_distance_across_A": "The shortest distance between an atom of the substrate and one of the film.", "contact_potential_eV": "The film's work function less the substrate's, on the bare faces that join."}, "search": ["the learned potential PET-MAD, with D3's dispersion, relaxed 32 placings, and has a work of separation of 0.75 J/m² for this one", "HfC ends, before relaxing and in one cell of its face, in HfC, HfC at 2.3 Å", "Bi ends, before relaxing and in one cell of its face, in Bi, Bi at 1.6 Å"], "other_endings": [], "bonding": "shortest distance across 2.54 Å (Bi–C, the film's atom first); contacts within 1.17 times their covalent radii and 0.7 Å of both atoms' shortest: Bi–C 1.9 per nm² at 2.54 Å, Bi–Hf 3.7 per nm² at 3.12–3.17 Å", "structure": {"cell_A": [[3.275, 3.275, 0.0], [-9.826, 6.551, 0.0], [0.0, 0.0, 35.84]], "symbols": "Hf C Hf C Hf C Hf C Hf C Hf C Hf C Hf C Hf C Hf C Hf C Hf C Hf C Hf C Hf C Hf C Hf C Hf C Hf C Hf C Hf C Hf C Hf C Hf C Hf C Bi Bi Bi Bi Bi Bi Bi Bi Bi Bi Bi Bi Bi Bi Bi Bi Bi Bi", "substrate_atoms": 50, "positions_from_the_learned_potential_A": [[-6.55, 6.55, 7.08], [-4.91, 8.19, 7.0], [-4.91, 8.19, 9.34], [-6.55, 6.55, 9.28], [-6.55, 6.55, 11.61], [-4.91, 8.19, 11.61], [-4.9, 8.18, 13.9], [-6.55, 6.55, 13.94], [-6.55, 6.55, 16.19], [-4.91, 8.18, 16.22], [-3.28, 3.28, 7.08], [-1.64, 4.91, 7.0], [-1.64, 4.91, 9.34], [-3.28, 3.27, 9.28], [-3.28, 3.28, 11.61], [-1.64, 4.91, 11.61], [-1.64, 4.92, 13.9], [-3.27, 3.27, 13.95], [-3.3, 3.3, 16.15], [-1.63, 4.9, 16.2], [-3.28, 6.55, 7.08], [-4.91, 4.91, 7.0], [-4.91, 4.91, 9.34], [-3.28, 6.55, 9.28], [-3.28, 6.55, 11.61], [-4.91, 4.91, 11.61], [-4.92, 4.92, 13.9], [-3.27, 6.55, 13.94], [-3.27, 6.55, 16.18], [-4.91, 4.91, 16.22], [3.27, 3.28, 7.08], [-8.19, 8.19, 7.0], [1.64, 1.64, 9.34], [-6.55, 9.82, 9.28], [0.0, 0.0, 11.61], [-8.19, 8.19, 11.61], [-8.18, 8.18, 13.9], [3.27, 3.28, 13.95], [-6.52, 9.8, 16.16], [1.63, 1.64, 16.22], [-0.0, 3.28, 7.08], [-1.64, 1.63, 7.0], [-1.64, 1.64, 9.34], [-0.0, 3.27, 9.28], [-0.0, 3.28, 11.61], [-1.64, 1.64, 11.61], [-1.63, 1.64, 13.9], [0.0, 3.27, 13.95], [-0.0, 3.28, 16.16], [-1.65, 1.65, 16.26], [-4.19, 7.46, 28.84], [-4.94, 4.95, 27.25], [-6.81, 6.79, 24.71], [-4.32, 7.58, 23.1], [-6.14, 9.41, 20.78], [-6.86, 6.85, 19.29], [-3.1, 3.1, 28.84], [-0.58, 3.85, 27.25], [-2.44, 5.7, 24.71], [-3.18, 3.17, 23.1], [-5.04, 5.03, 20.88], [-2.64, 5.91, 19.19], [1.27, 2.01, 28.84], [-6.04, 9.31, 27.25], [-1.35, 1.33, 24.71], [1.18, 2.08, 23.14], [-0.69, 3.95, 20.41], [-1.4, 1.38, 18.77]], "relaxed_positions_A": [[-6.55, 6.55, 7.08], [-4.91, 8.19, 7.0], [-4.91, 8.19, 9.34], [-6.55, 6.55, 9.28], [-6.55, 6.55, 11.61], [-4.91, 8.19, 11.61], [-4.91, 8.18, 13.91], [-6.55, 6.55, 13.93], [-6.55, 6.55, 16.18], [-4.91, 8.19, 16.23], [-3.28, 3.28, 7.08], [-1.64, 4.91, 7.0], [-1.64, 4.91, 9.34], [-3.28, 3.27, 9.28], [-3.28, 3.28, 11.61], [-1.64, 4.91, 11.61], [-1.64, 4.92, 13.91], [-3.27, 3.27, 13.95], [-3.29, 3.29, 16.15], [-1.63, 4.91, 16.22], [-3.28, 6.55, 7.08], [-4.91, 4.91, 7.0], [-4.91, 4.91, 9.34], [-3.28, 6.55, 9.28], [-3.28, 6.55, 11.61], [-4.91, 4.91, 11.61], [-4.92, 4.92, 13.91], [-3.28, 6.55, 13.94], [-3.28, 6.55, 16.18], [-4.91, 4.91, 16.23], [3.27, 3.28, 7.08], [-8.19, 8.19, 7.0], [1.64, 1.64, 9.34], [-6.55, 9.82, 9.28], [0.0, 0.0, 11.61], [-8.19, 8.19, 11.61], [-8.19, 8.19, 13.92], [3.27, 3.28, 13.95], [-6.53, 9.8, 16.17], [1.64, 1.63, 16.23], [-0.0, 3.28, 7.08], [-1.64, 1.63, 7.0], [-1.64, 1.64, 9.34], [-0.0, 3.27, 9.28], [0.0, 3.28, 11.61], [-1.64, 1.64, 11.61], [-1.64, 1.64, 13.9], [0.0, 3.27, 13.96], [-0.0, 3.28, 16.17], [-1.65, 1.65, 16.28], [-4.21, 7.48, 28.86], [-4.96, 4.96, 27.27], [-6.82, 6.81, 24.73], [-4.3, 7.57, 23.11], [-6.16, 9.42, 20.72], [-6.84, 6.83, 19.27], [-3.11, 3.11, 28.86], [-0.59, 3.87, 27.27], [-2.45, 5.71, 24.73], [-3.18, 3.17, 23.09], [-5.05, 5.04, 20.92], [-2.62, 5.89, 19.21], [1.25, 2.02, 28.86], [-6.05, 9.33, 27.27], [-1.36, 1.35, 24.73], [1.18, 2.09, 23.14], [-0.71, 4.0, 20.53], [-1.44, 1.45, 18.8]], "largest_force_eV_per_A": 0.016}, "notes_on_the_results": {"warnings": ["Bi has few states at its Fermi level, which its faces, strain or doping can therefore move, and it's calculated without spin–orbit coupling."]}, "run_times": ["structure search with the learned potential PET-MAD and D3 (68 atoms): 100 s on 16 vCPUs (AMD EPYC).", "r²SCAN+rVV10 relaxation of a slab in our DFT code, 3 runs (18 to 68 atoms): 29 to 129 s each on 16 vCPUs (AMD EPYC, Intel Xeon).", "r²SCAN+rVV10 single point of a slab in our DFT code (68 atoms): 277 s on 60 vCPUs (Intel Xeon).", "r²SCAN+rVV10 single point of a slab in our DFT code, 2 runs (18 to 50 atoms): 109 to 113 s each on 16 vCPUs (AMD EPYC, Intel Xeon)."]}